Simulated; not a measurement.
{"property": "binding energies and charge levels of a defect pair", "host": "germanium", "formula": "Ge", "space_group": "Fd-3m", "defect": "C on a site of Ge next to an interstitial O", "symbol": "C_Ge–O_i", "method": "The defects' values and the gaps are calculated by DFT, and not measured. The main ones are the hybrid HSE06's, with r²SCAN's beside them where those were obtained. The program is the DFT code, a plane-wave PAW code, at 420 eV, with one mean-value k-point in each supercell. In every functional the cell is held at r²SCAN's lattice, and the host's sites and the distances between them are r²SCAN's. At each charge r²SCAN relaxed many starts in the small cell (sites, bonds made or broken, spins and random moves), and the best of those in the main cell. HSE06 then relaxed the best few at the charges that might be stable, with further starts where a carrier might settle on one atom. In the main cell the lowest states' energies add r²SCAN's change from that k-point to a 2×2×2 mesh. Charged cells have Kumagai and Oba's correction (Phys. Rev. B 89, 195205), by our own code, with the static permittivity. Band edges are the perfect crystal's in the same functional, a hybrid's from a coarse mesh plus r²SCAN's change to a fine one, and they aren't shifted to the measured gap. As a check of the size, r²SCAN's lowest structures were relaxed again in the large cell. There is no spin–orbit coupling, dispersion term or vibrational energy. Each run's spin is collinear and fixed. Open shells with no net spin were tried only on dangling bonds in a covalent crystal, or where some moments had turned over by themselves. Holes on separate anions were mostly tried only with parallel spins, so their net spin is undecided.", "known_error": "Against 60 measured levels of pairs, most of them in Si and none a deep one in an oxide, this method's HSE06 missed by 0.09 eV on average and by at most 0.42, so close levels or spins may be in the wrong order, and 14 of the 60 came out metastable or at or beyond a band's edge. Against 18 measured binding energies HSE06 missed by 0.21 eV on average and by at most 0.74, nearly always binding too strongly. Other functionals' values weren't checked against measurements. Levels in wide-gap oxides and nitrides are probably less sure, since they move with the share of exact exchange. The large cell moved about 95% of r²SCAN's levels and bindings by 0.09 eV or less, though it tends to move a layered host's further. Searching 61 defects again, with three times the random moves, found a lower state in HSE06 for 5 of them, by 0.2 to 0.5 eV, and at 7 of 183 stable charges.", "definitions": "The two parts are nearest neighbours of their kinds of site, and an interstitial lies beside its partner or on an atom beside it. A binding energy is the separate parts' energy less the pair's, so it's positive where they attract. At a fixed charge the parts share it in the cheapest way that their counted states allow, which may leave a hole (h⁺) or an electron (e⁻) to the crystal. At a given Fermi level each has its own stable charge, and electrons come and go at that level. A neutral defect is the lowest of its neutral state and its charged ones with their carriers given to the crystal, at the band's edge or self-trapped. Each charge has the lowest sites, shape and spin that were found for it, so a level may join states on unlike sites. Levels are thermodynamic. Stable charges, structures and unlabelled values are HSE06's. A level at or just beyond an edge is of a localised state, and may lie inside the real gap, above all where HSE06's is too narrow. Another functional's values are for the same charges, from its own valence band, and may lie outside its own gap. They're left out where no such state was obtained in it, or its lowest isn't counted. A state isn't counted if a carrier has over 30% of its weight spread on the far half of the atoms, so shallow, hydrogen-like levels are missing, and such a donor or acceptor shows as charged across the gap. Nor is one in which the host breaks down at an extreme charge, by joining its anions with more holes than the parts bring or by further atoms leaving their sites, though most that have a milder charge's shape do count, as do most pairs with v_O at +2. Such states weren't searched in full. A state's energy is its cell's less the perfect cell's, with its electrons exchanged at the valence band's top and no reservoir for its atoms. Its nearest atoms are in Å from its middle. An atom's moment is the spin in its share of the cell, which can be a neighbour's dangling bond's. A small v is a vacancy.", "notes_with_values_in_HSE06_unless_they_name_another_method": [], "band_gap_eV": {"HSE06": 0.75, "r2SCAN": 0.35}, "binding_energies": {"at_fixed_charge": [{"reaction": "C_Ge(0) + O_i(0) → C_Ge–O_i(0)", "binding_eV": {"HSE06": 0.51, "r2SCAN": 0.51, "r2SCAN_in_the_large_cell": 0.5}}], "by_fermi_level_in_HSE06": [{"fermi_level": "the valence band's top", "reaction": "C_Ge(0) + O_i(0) → C_Ge–O_i(0)", "binding_eV": {"HSE06": 0.51}}, {"fermi_level": "mid-gap", "reaction": "C_Ge(0) + O_i(0) → C_Ge–O_i(0)", "binding_eV": {"HSE06": 0.51}}, {"fermi_level": "the conduction band's bottom", "reaction": "C_Ge(0) + O_i(0) → C_Ge–O_i(0)", "binding_eV": {"HSE06": 0.51}}], "between_neutral_defects_in_HSE06": {"binding_eV": {"HSE06": 0.51}, "with_their_carriers_in_the_crystal": []}}, "stable_charges_in_HSE06": [0], "charge_transition_levels": [], "parts_alone": {"C_Ge": {"stable_charges_in_HSE06": [0], "charge_transition_levels": []}, "O_i": {"stable_charges_in_HSE06": [0], "charge_transition_levels": []}}, "states": [{"method": "HSE06, with r²SCAN's change to the finer mesh in its energy", "charge": 0, "stable_for_fermi_levels_eV": [0.0, 0.75], "net_spin_μB": 0, "structure": "One O lies between the sites, with 2 Ge at 1.75 to 1.78 Å. One C lies on a 4-fold site of Ge, with 4 Ge at 2.04 to 2.11 Å. Those two atoms are 2.77 Å apart. Of the host's other atoms, these have drawn apart: Ge–Ge from 2.46 to 3.36 Å.", "energy_eV": {"HSE06": 3481.116}, "of_which_Kumagai_Oba_correction_eV": 0, "nearest_atoms": ["O -0.97 -0.99 0.00", "C 0.97 0.99 0.00", "Ge -0.15 -0.13 1.29", "Ge -2.22 -2.20 -0.36", "Ge 2.15 2.18 1.17", "Ge 2.04 -0.33 -1.24", "Ge -0.35 2.07 -1.24", "Ge -0.63 -3.54 -1.60", "Ge -3.56 -0.60 -1.59", "Ge 0.79 -1.90 -2.78", "Ge 0.90 -1.89 2.73"], "next_state_found": {"method": "HSE06, with r²SCAN's change to the finer mesh in its energy", "higher_by_eV": {"HSE06": 0.05}, "net_spin_μB": 0, "structure": "One O lies between the sites, with 1 C at 1.35 Å and 1 Ge at 1.82 Å. One C lies 0.30 Å from a 4-fold site of Ge, with 1 O at 1.35 Å and 3 Ge at 2.08 to 2.11 Å. Those two atoms are 1.35 Å apart."}}], "search": {"charges_tried": [-2, -1, 0, 1, 2], "r2SCAN_relaxations_in_the_small_cell": 329, "r2SCAN_relaxations_in_the_main_cell": 16, "HSE06_relaxations": 2}, "host_crystal": {"lattice": "relaxed in r²SCAN", "primitive_cell_Å": ["0.0000 2.8377 -2.8377", "-2.8373 -2.8377 0.0000", "0.0000 2.8377 2.8377"], "atoms_Å": ["Ge -2.1280 0.7094 -2.1283", "Ge -0.7093 2.1283 2.1283"], "static_permittivity_in_r2SCAN_xx_yy_zz": [17.6, 17.6, 17.6], "supercells": {"small": {"atoms": 64, "nearest_image_Å": 11.3}, "main": {"atoms": 216, "nearest_image_Å": 17.0, "matrix": [[3, 6, 3], [3, 0, 3], [3, 0, -3]], "k_point": [0.23, -0.23, -0.25]}, "large": {"atoms": 440, "nearest_image_Å": 23.7}}}, "run_times": ["search of many r²SCAN relaxations, four at a time, in the small cell, 9 runs (64 to 65 atoms): 898 to 2,847 s each on 16 vCPUs (AMD EPYC).", "r²SCAN relaxation, in the main cell: 79 s on 32 vCPUs (AMD EPYC).", "r²SCAN relaxation, in the main cell, 16 runs: 7 to 16 s each on one H100.", "HSE06 band edges, in the primitive cell (2 atoms): 10 s on 32 vCPUs (AMD EPYC).", "r²SCAN band edges, in the primitive cell, 2 runs (2 atoms): 6 to 20 s each on 32 vCPUs (AMD EPYC).", "HSE06 relaxation, in the main cell, 3 runs: 16 to 20 s each on one H100.", "r²SCAN single point, in the main cell on 2×2×2 k-points: 239 s on 32 vCPUs (AMD EPYC).", "r²SCAN single point, in the main cell on 2×2×2 k-points, 7 runs: 11 to 21 s each on one H100.", "r²SCAN single point, in the main cell, 2 runs: 5 s each on one H100.", "r²SCAN relaxation, in the large cell, 2 runs: 14 to 18 s each on one H100."]}